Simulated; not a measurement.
{"formula": "SrMg2Pd", "space_group": "Cmcm", "property": "phonon spectrum", "method": {"name": "harmonic phonons by finite displacements in r²SCAN", "program": "The DFT code for the forces and phonopy 4.13 for the interpolation, with our own scripts for the force constants and sums", "known_error": "In our tests on crystals that r²SCAN makes metals without moments, the entropy at 298 K was typically 2% from the measured one and at worst 13% too low (13 crystals), the highest optical frequency at Γ, without any longitudinal shift, typically 4% and at worst 14% (14), and the zone's boundary wasn't tested."}, "notes": ["The force constants are from frozen waves at 12 distinct wavevectors, on a superlattice that is at least 16 Å across.", "The electrons are smeared by 0.15 eV, which weakens any anomaly that comes from the Fermi surface.", "The sums over the modes are given whether or not the crystal survives to each temperature, and leave out anharmonicity, thermal expansion and the electrons' part.", "The k-points can move a metal's low modes far: in our tests a denser mesh raised one by half in one metal, and made a large imaginary one real in another.", "An instability that the Fermi surface causes between the calculated wavevectors could be missed, as could a weak one to a uniform strain.", "The Debye temperature is that of a Debye spectrum with the same mean frequency, and can lie far from the usual one, which rests on the sound waves.", "The dispersion's lines are in the reciprocal axes of the conventional cell, and run from Γ up to the wave that doubles the primitive cell. A point with * is interpolated, which is least sure for the lowest branches, and can make a real mode imaginary.", "Wavevectors q are in the reciprocal axes of the conventional cell. After ≡ comes the shortest equivalent one."], "values": {"has_imaginary_modes": false, "highest_frequency_cm-1": 255, "optical_frequencies_at_gamma_cm-1": [63, 84, 84, 93, 96, 98, 105, 106, 106, 148, 165, 174, 176, 192, 192, 193, 215, 239, 245, 247, 248], "frequencies_at_zone_boundary_cm-1": {"q = (0, 0, 1/2)": [42, 42, 54, 54, 73, 73, 87, 87, 95, 95, 107, 107, 161, 161, 171, 171, 185, 185, 212, 212, 243, 243, 244, 244], "q = (1, 0, 0) ≡ (0, 1, 0)": [51, 62, 67, 69, 73, 77, 78, 85, 97, 100, 104, 110, 141, 145, 183, 184, 190, 193, 206, 221, 238, 241, 247, 247], "q = (1/2, 1/2, 0)": [63, 71, 74, 74, 87, 87, 89, 96, 98, 99, 105, 107, 145, 150, 157, 166, 182, 185, 214, 215, 225, 228, 252, 253], "q = (1, 0, 1/2) ≡ (0, 1, 1/2)": [64, 64, 72, 72, 77, 77, 82, 82, 86, 86, 109, 109, 143, 143, 184, 184, 189, 189, 215, 215, 241, 241, 246, 246], "q = (1/2, 1/2, 1/2)": [67, 67, 80, 80, 83, 83, 94, 94, 99, 99, 107, 107, 147, 147, 162, 162, 187, 187, 213, 213, 237, 237, 243, 243]}, "dispersion_cm-1": {"(ζ, 0, 0)": {"ζ = 0": [0, 0, 0, 63, 84, 84, 93, 96, 98, 105, 106, 106, 148, 165, 174, 176, 192, 192, 193, 215, 239, 245, 247, 248], "ζ = 1/4*": [46, 48, 68, 69, 79, 80, 84, 87, 96, 105, 108, 109, 154, 158, 166, 169, 176, 189, 207, 218, 225, 238, 248, 254], "ζ = 1/2*": [63, 70, 74, 74, 79, 87, 88, 99, 100, 102, 105, 107, 144, 156, 157, 162, 183, 186, 209, 220, 225, 226, 251, 254], "ζ = 3/4*": [58, 66, 71, 72, 81, 82, 87, 93, 95, 99, 106, 110, 141, 150, 169, 177, 184, 187, 216, 220, 223, 236, 248, 255], "ζ = 1": [51, 62, 67, 69, 73, 77, 78, 85, 97, 100, 104, 110, 141, 145, 183, 184, 190, 193, 206, 221, 238, 241, 247, 247]}, "(0, ζ, 0)": {"ζ = 0": [0, 0, 0, 63, 84, 84, 93, 96, 98, 105, 106, 106, 148, 165, 174, 176, 192, 192, 193, 215, 239, 245, 247, 248], "ζ = 1/4*": [16, 19, 26, 65, 83, 84, 90, 94, 98, 103, 105, 108, 145, 169, 171, 177, 192, 193, 195, 216, 239, 245, 246, 249], "ζ = 1/2*": [31, 37, 51, 70, 78, 82, 84, 90, 98, 99, 104, 109, 144, 160, 178, 181, 191, 193, 200, 218, 239, 244, 244, 249], "ζ = 3/4*": [44, 52, 70, 71, 74, 76, 80, 86, 97, 97, 104, 109, 145, 148, 182, 183, 190, 193, 204, 221, 238, 242, 245, 249], "ζ = 1": [51, 62, 67, 69, 73, 77, 78, 85, 97, 100, 104, 110, 141, 145, 183, 184, 190, 193, 206, 221, 238, 241, 247, 247]}, "(0, 0, ζ)": {"ζ = 0": [0, 0, 0, 63, 84, 84, 93, 96, 98, 105, 106, 106, 148, 165, 174, 176, 192, 192, 193, 215, 239, 245, 247, 248], "ζ = 1/8*": [11, 13, 20, 62, 82, 84, 92, 95, 98, 103, 106, 106, 149, 166, 173, 176, 185, 193, 199, 215, 240, 245, 247, 248], "ζ = 1/4*": [23, 27, 39, 59, 77, 83, 90, 94, 97, 97, 106, 107, 152, 166, 171, 179, 180, 191, 205, 214, 241, 245, 246, 246], "ζ = 3/8*": [33, 41, 48, 60, 67, 84, 84, 91, 94, 96, 107, 107, 156, 166, 169, 175, 182, 188, 209, 214, 242, 244, 245, 245], "ζ = 1/2": [42, 42, 54, 54, 73, 73, 87, 87, 95, 95, 107, 107, 161, 161, 171, 171, 185, 185, 212, 212, 243, 243, 244, 244]}}, "density_of_states": {"bin_width_cm-1": 20, "percent_of_modes": [0, 1, 4, 14, 20, 11, 0, 8, 7, 9, 8, 7, 10]}, "mean_frequency_cm-1": 142, "mean_frequency_by_element_cm-1": {"Sr": 94, "Mg": 193, "Pd": 88}, "debye_temperature_of_the_mean_frequency_K": 272, "widest_gap_cm-1": 29, "branch_groups": [{"branches": 12, "range_cm-1": [0, 110], "kinetic_energy_percent": {"Pd": 47, "Sr": 46}}, {"branches": 12, "range_cm-1": [139, 255], "kinetic_energy_percent": {"Mg": 93}}], "zero_point_energy_meV_per_atom": 26.4, "vibrational_free_energy_meV_per_atom": {"50 K": 26, "100 K": 20, "200 K": -2, "298 K": -37, "600 K": -185, "1000 K": -441}, "vibrational_entropy_J_per_K_mol_atoms": {"50 K": 5.0, "100 K": 14.5, "200 K": 28.6, "298 K": 37.9, "600 K": 54.9, "1000 K": 67.6}, "isochoric_heat_capacity_J_per_K_mol_atoms": {"50 K": 9.4, "100 K": 17.6, "200 K": 22.6, "298 K": 23.8, "600 K": 24.7, "1000 K": 24.8}, "isochoric_specific_heat_at_298_K_J_per_g_K": 0.393, "mean_on_site_force_constant_N_per_m": {"Sr": 51, "Mg": 56, "Pd": 55}, "rms_displacement_along_one_axis_at_298_K_Å": {"Sr": 0.118, "Mg": 0.12, "Pd": 0.115}, "rms_displacement_along_one_axis_at_0_K_Å": {"Sr": 0.048, "Mg": 0.064, "Pd": 0.045}, "rms_displacement_by_axis_at_298_K_Å": {"Sr": {"a": 0.119, "b": 0.109, "c": 0.125}, "Mg": {"a": 0.115, "b": 0.131, "c": 0.112}, "Pd": {"a": 0.107, "b": 0.123, "c": 0.114}}}, "structure": {"cell": {"a": 4.366, "b": 11.33, "c": 8.205}, "sites": [["Sr", "4c", 0, 0.0529, 0.25], ["Mg", "8f", 0, 0.3333, 0.0606], ["Pd", "4c", 0, 0.7721, 0.25]], "relaxed_in": "r²SCAN", "starting_structure": "a calculated one from the Materials Project"}, "ground_state": {"method": "r²SCAN", "program": "dft", "energy_above_hull_meV_per_atom": 0, "magnetic_order": "none"}, "notes_on_the_results": {"notes": ["The zone's boundary is listed only where a wave doubles the cell. The softest mode there has 53% of its kinetic energy on Pd, 32% on Sr and 15% on Mg, and moves the atoms mostly along b. Pd moves furthest."]}, "run_times": {"this_property": ["r²SCAN single point (8 atoms, 576 k-points): 33 s on 4 vCPUs (AMD EPYC).", "r²SCAN single point, 64 runs: from 17 s (8 atoms, 576 k-points) to 5.8 min (48 atoms, 96 k-points) on 16 vCPUs, summing to 2.3 h.", "phonopy, phonon spectrum and thermal properties from given force constants (8 atoms): 2 s on 4 vCPUs (AMD EPYC).", "phonopy, phonon density of states from given force constants (8 atoms): 1 s on 4 vCPUs (AMD EPYC).", "phonopy, phonon dispersion from given force constants (8 atoms): 2 s on 4 vCPUs (AMD EPYC).", "Together these used 37 vCPU-hours."]}}